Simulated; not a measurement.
{"material": "amorphous SiO₂/largely crystalline HfO₂ with an oxide layer of 50% Tl and 50% Y", "family": "dipole layers between amorphous silica and largely crystalline hafnia", "design": {"dopant": "Y", "codopant": "Tl", "share": 50}, "added_cations_1e14_per_cm2": {"Tl": 3.63, "Y": 3.63}, "method": "Learned potentials made this structure. NEP89 quenched the two films, and PET-MAD relaxed them, and then, with every mass set to 25 u, melted the middle of the stack at 5000 K, held it at 3200 K for 4.5 ps, cooled it to 1400 K in 9 ps and then to 100 K, and relaxed it. r²SCAN at 500 eV (PAW, Γ point, dipole correction) then relaxed it for up to 12 steps, towards 0.12 eV/Å. Atoms tagged 0 stayed where the potentials put them, and those tagged 2 moved as one body. The undoped stacks' and crystalline oxides' values were calculated beforehand in the DFT code, with the same PAW files. A threshold shift is the vacuum step of a blank, which is the same stack with a layer of HfO₂, less this stack's.", "check_against_measurements": "This method missed its check: for six elements, differences between mean shifts were 0.32 V off, where 0.25 was allowed and predicting no change gives 0.44. That supports a large change's direction, and not its size. The other quantities are unchecked. No measured shift was compared for Tl. Measured with Y alone, in other stacks: −0.14 V for 0.1 nm of its oxide, and −0.22 V for 0.7 nm (Zheng et al., IEEE Transactions on Electron Devices, 2022).", "limits": "There is no silicon channel, gate metal or fixed charge, and the layer was put at the interface by hand. The potentials have no explicit long-range electrostatics. PET-MAD's energies favour large dipoles more than r²SCAN's do, so it probably exaggerates differences between layers. The slab's free faces can set its gap. The melt's height is fixed by an assumed volume for each oxide, which the added thickness mostly repeats.", "note": "This is one small glass. Its step scatters from glass to glass by 0.6 to 1.2 V, depending on the layer, so only the mean of many is a prediction. A state's shares are as the DFT code divides it among the atoms, and another division would give other shares.", "zero_of_the_shifts": "The blank only adds HfO₂ to HfO₂, which should shift nothing, yet its vacuum step lies 0.26 ± 0.05 V from that of the stack with no layer, for an unknown cause. So the zero of these shifts is unsure by about that much, and those from the blank were mostly more negative than the measured ones.", "threshold_shift_of_all_cells_V": {"mean": -0.823, "standard_error": 0.08, "cells": 124, "mean_from_the_stack_with_no_layer": -0.56}, "r2SCAN": {"vacuum_step_hafnia_less_silica_eV": -0.871, "slab_gap_eV": 4.084, "highest_filled_state_shares": {"O": 0.7, "Si": 0.01, "Hf": 0.02, "Y": 0.01, "Tl": 0.26}, "lowest_empty_state_shares": {"O": 0.4, "Si": 0.01, "Hf": 0.24, "Y": 0.07, "Tl": 0.28}, "threshold_shift_V": -1.514, "largest_force_left_eV_per_angstrom": 0.387, "dopants": {"Tl": {"effective_coordination_number": 4.74, "oxygen_bond_angstrom": 2.752, "share_of_its_oxygens_on_Si": 0.4, "share_of_its_oxygens_on_Hf": 0.8}, "Y": {"effective_coordination_number": 5.24, "oxygen_bond_angstrom": 2.277, "share_of_its_oxygens_on_Si": 0.42, "share_of_its_oxygens_on_Hf": 0.74}}, "Si_O_Si_bridges": 41, "oxygens_on_one_Si": 14, "O_O_bonds": 0}, "structure_from_the_learned_potentials": {"cell_angstrom": [10.5, 10.5, 29.0], "elements": "O Si Si Si O O O Si O O O Si Si O Si O Si Si Si O Si O O Si O O O Si Si O O O O O Si O O Si O O Si O O O O Si O O Si O O O O Si O Si O O O Si Si O O Si O O O O O O O O Hf O O Hf O O O O Hf O O Hf Hf O Hf O O O Hf O Hf O O O O O Hf O Hf O O O Hf O O Hf O O Hf Hf O O Hf O O O O Hf Hf O O O O Hf O Hf O O Hf O O O Hf O O O Hf O Hf O O Hf Y Y O O O O Tl Y O Tl O Tl O Tl Y O", "tags": "1110001111100100011011100101100111000101100000110010101100000111001000012121221112122112221111122121211122121111212222112211112222121122222211211111111111111111", "positions_angstrom": [[5.261, 2.294, 11.779], [4.75, 3.761, 11.318], [6.53, 7.178, 9.073], [1.159, 3.825, 5.906], [6.919, 7.622, 5.922], [6.469, 1.469, 6.143], [10.46, 4.151, 9.881], [10.267, 4.039, 11.516], [9.579, 0.187, 13.465], [9.302, 2.732, 14.458], [3.226, 8.917, 10.953], [8.874, 3.632, 6.232], [10.361, 4.846, 8.407], [6.028, 0.29, 13.266], [3.841, 4.795, 5.71], [1.033, 4.197, 7.493], [7.846, 0.888, 6.821], [8.158, 1.541, 9.752], [4.418, 9.33, 9.945], [4.77, 3.497, 5.311], [7.51, 4.559, 10.593], [9.727, 1.161, 9.744], [1.616, 9.161, 13.036], [8.081, 8.376, 6.806], [1.217, 0.791, 8.143], [8.705, 4.59, 11.698], [1.856, 8.238, 7.324], [5.656, 0.79, 14.837], [0.352, 0.074, 9.299], [8.982, 2.022, 6.525], [10.392, 9.069, 8.775], [6.106, 4.638, 11.382], [5.47, 8.054, 9.949], [10.414, 5.85, 16.624], [2.26, 1.358, 7.04], [3.602, 4.779, 7.309], [3.718, 9.927, 8.533], [10.172, 1.704, 13.586], [2.317, 4.683, 5.118], [7.76, 3.147, 9.758], [5.99, 0.861, 11.753], [7.567, 8.204, 8.365], [1.594, 2.268, 5.891], [10.159, 4.002, 5.28], [4.715, 6.122, 5.388], [6.066, 3.047, 6.194], [3.678, 4.191, 12.4], [7.512, 0.974, 11.137], [0.318, 7.854, 7.799], [0.245, 6.421, 8.573], [1.008, 10.204, 10.706], [8.157, 9.908, 6.264], [2.909, 0.826, 12.094], [4.162, 3.597, 8.251], [10.459, 2.503, 12.143], [8.946, 5.296, 17.032], [7.372, 3.883, 5.67], [3.384, 2.216, 7.852], [7.768, 0.681, 8.406], [3.17, 9.232, 7.157], [5.41, 7.195, 6.398], [4.124, 3.865, 9.822], [7.419, 5.981, 9.754], [2.216, 9.95, 11.764], [5.585, 6.609, 7.913], [2.811, 0.039, 6.264], [5.269, 0.012, 10.596], [9.612, 7.793, 6.678], [8.996, 4.578, 7.554], [4.389, 8.449, 6.466], [5.712, 3.369, 7.766], [6.828, 1.799, 15.345], [4.207, 0.115, 23.454], [4.364, 6.146, 19.518], [5.679, 0.116, 22.069], [2.12, 0.059, 19.548], [2.914, 8.873, 23.826], [8.199, 7.114, 21.874], [10.322, 7.33, 19.034], [1.585, 8.766, 20.35], [0.221, 9.3, 14.474], [8.203, 3.615, 21.876], [3.558, 9.154, 18.996], [4.207, 3.616, 23.456], [6.791, 5.368, 22.36], [4.183, 5.252, 16.835], [2.19, 5.308, 16.548], [5.674, 7.117, 22.067], [0.108, 1.865, 23.877], [0.108, 8.867, 23.879], [8.46, 2.464, 16.309], [2.191, 7.184, 17.687], [7.854, 3.653, 19.637], [0.183, 10.224, 18.795], [1.684, 5.339, 20.201], [2.954, 0.116, 21.868], [5.355, 8.864, 23.882], [2.644, 0.741, 17.661], [9.459, 3.615, 23.457], [7.982, 6.378, 17.832], [1.541, 5.37, 22.355], [6.519, 3.942, 18.114], [9.374, 8.878, 16.329], [1.801, 6.214, 14.87], [1.544, 1.868, 22.353], [0.423, 7.119, 22.064], [5.592, 10.007, 15.854], [6.794, 1.866, 22.362], [1.503, 3.636, 17.836], [1.657, 1.966, 20.222], [8.633, 6.877, 19.817], [0.533, 3.685, 19.604], [5.679, 3.617, 22.07], [9.49, 4.994, 20.017], [1.543, 8.868, 22.352], [0.428, 0.117, 22.063], [0.106, 5.367, 23.879], [5.352, 5.367, 23.882], [1.093, 1.358, 14.399], [1.561, 1.988, 16.495], [9.457, 7.116, 23.456], [8.205, 0.11, 21.876], [6.966, 5.487, 20.196], [7.912, 0.749, 17.783], [7.07, 1.821, 20.24], [8.625, 0.484, 19.606], [2.952, 3.618, 21.872], [9.462, 0.114, 23.456], [8.165, 5.368, 23.83], [8.168, 1.868, 23.831], [0.344, 8.567, 17.611], [2.912, 5.372, 23.826], [7.928, 8.909, 19.456], [9.55, 2.266, 19.786], [6.792, 8.866, 22.36], [2.947, 7.125, 21.87], [0.426, 3.618, 22.064], [2.915, 1.869, 23.825], [4.204, 7.118, 23.455], [5.356, 1.866, 23.882], [2.663, 7.113, 19.694], [9.808, 7.709, 13.8], [8.165, 8.865, 23.832], [5.655, 5.836, 18.109], [2.852, 2.446, 13.45], [10.253, 5.689, 14.29], [9.115, 3.855, 17.848], [5.612, 7.723, 17.334], [4.251, 1.581, 14.816], [0.666, 4.978, 12.426], [4.151, 3.164, 19.611], [7.309, 9.126, 17.177], [10.191, 1.618, 16.697], [3.139, 6.652, 12.86], [8.279, 4.73, 15.668], [8.927, 8.779, 11.649], [2.195, 3.563, 15.386], [5.658, 4.279, 14.863], [3.729, 9.045, 16.906], [1.556, 9.214, 16.035]]}, "structure_after_r2SCAN": {"cell_angstrom": [10.5, 10.5, 29.0], "elements": "O Si Si Si O O O Si O O O Si Si O Si O Si Si Si O Si O O Si O O O Si Si O O O O O Si O O Si O O Si O O O O Si O O Si O O O O Si O Si O O O Si Si O O Si O O O O O O O O Hf O O Hf O O O O Hf O O Hf Hf O Hf O O O Hf O Hf O O O O O Hf O Hf O O O Hf O O Hf O O Hf Hf O O Hf O O O O Hf Hf O O O O Hf O Hf O O Hf O O O Hf O O O Hf O Hf O O Hf Y Y O O O O Tl Y O Tl O Tl O Tl Y O", "tags": "1110001111100100011011100101100111000101100000110010101100000111001000012121221112122112221111122121211122121111212222112211112222121122222211211111111111111111", "positions_angstrom": [[5.22, 2.458, 11.498], [4.754, 3.968, 11.251], [6.523, 7.198, 9.068], [1.159, 3.825, 5.906], [6.919, 7.622, 5.922], [6.469, 1.469, 6.143], [10.449, 4.088, 9.826], [10.204, 3.897, 11.425], [9.686, 0.015, 13.362], [8.842, 2.488, 14.204], [3.29, 9.081, 11.018], [8.874, 3.632, 6.232], [10.361, 4.846, 8.407], [5.763, 0.622, 13.221], [3.841, 4.795, 5.71], [1.033, 4.197, 7.493], [7.846, 0.888, 6.821], [8.158, 1.565, 9.748], [4.444, 9.39, 9.941], [4.77, 3.497, 5.311], [7.544, 4.619, 10.564], [9.715, 1.162, 9.695], [1.75, 9.304, 13.031], [8.081, 8.376, 6.806], [1.217, 0.791, 8.143], [8.763, 4.686, 11.656], [1.856, 8.238, 7.324], [5.253, 1.287, 14.694], [0.34, 0.072, 9.29], [8.982, 2.022, 6.525], [10.392, 9.069, 8.775], [6.155, 4.77, 11.352], [5.46, 8.081, 9.942], [10.18, 6.201, 16.316], [2.26, 1.358, 7.04], [3.602, 4.779, 7.309], [3.718, 9.927, 8.533], [9.968, 1.619, 13.466], [2.317, 4.683, 5.118], [7.794, 3.192, 9.755], [5.921, 1.04, 11.67], [7.567, 8.204, 8.365], [1.594, 2.268, 5.891], [10.159, 4.002, 5.28], [4.715, 6.122, 5.388], [6.066, 3.047, 6.194], [3.746, 4.489, 12.345], [7.488, 1.071, 11.151], [0.318, 7.854, 7.799], [0.245, 6.421, 8.573], [0.994, 10.19, 10.685], [8.157, 9.908, 6.264], [2.759, 1.114, 11.958], [4.162, 3.597, 8.251], [10.168, 2.359, 11.973], [8.717, 5.655, 16.71], [7.372, 3.883, 5.67], [3.384, 2.216, 7.852], [7.768, 0.681, 8.406], [3.17, 9.232, 7.157], [5.41, 7.195, 6.398], [4.087, 4.051, 9.774], [7.466, 6.02, 9.704], [2.222, 10.144, 11.734], [5.585, 6.609, 7.913], [2.811, 0.039, 6.264], [5.316, 0.082, 10.528], [9.612, 7.793, 6.678], [8.996, 4.578, 7.554], [4.389, 8.449, 6.466], [5.712, 3.369, 7.766], [6.385, 2.326, 15.208], [3.788, 0.624, 23.092], [4.001, 6.533, 19.164], [5.26, 0.625, 21.707], [1.8, 0.574, 19.288], [2.496, 9.381, 23.464], [7.781, 7.623, 21.513], [9.951, 7.746, 18.678], [1.166, 9.253, 19.964], [0.216, 8.996, 14.285], [7.784, 4.124, 21.514], [3.27, 9.607, 18.818], [3.788, 4.124, 23.095], [6.372, 5.877, 21.998], [3.882, 5.735, 16.474], [1.899, 5.878, 16.303], [5.256, 7.625, 21.705], [-0.311, 2.374, 23.515], [-0.311, 9.375, 23.517], [8.176, 2.776, 16.085], [1.869, 7.64, 17.453], [7.496, 4.11, 19.308], [-0.221, 10.784, 18.569], [1.288, 5.844, 19.864], [2.535, 0.625, 21.506], [4.936, 9.373, 23.52], [2.344, 1.199, 17.422], [9.04, 4.124, 23.095], [7.706, 6.75, 17.42], [1.122, 5.879, 21.993], [6.282, 4.39, 17.679], [9.159, 9.144, 16.034], [1.473, 6.97, 14.64], [1.126, 2.376, 21.992], [0.004, 7.628, 21.702], [5.238, 10.51, 15.716], [6.376, 2.374, 22.0], [1.354, 4.186, 17.569], [1.282, 2.48, 19.871], [8.266, 7.32, 19.458], [0.146, 4.19, 19.229], [5.26, 4.125, 21.708], [9.109, 5.493, 19.745], [1.124, 9.377, 21.99], [0.009, 0.626, 21.701], [-0.313, 5.876, 23.517], [4.934, 5.876, 23.521], [0.901, 1.753, 14.269], [1.351, 2.525, 16.21], [9.038, 7.625, 23.094], [7.786, 0.618, 21.514], [6.566, 5.977, 19.789], [7.673, 1.179, 17.416], [6.677, 2.31, 19.866], [8.309, 0.954, 19.296], [2.533, 4.127, 21.51], [9.043, 0.622, 23.094], [7.747, 5.877, 23.468], [7.749, 2.377, 23.469], [0.04, 9.113, 17.442], [2.493, 5.881, 23.464], [7.609, 9.379, 19.063], [9.185, 2.741, 19.542], [6.374, 9.375, 21.998], [2.529, 7.634, 21.508], [0.008, 4.127, 21.702], [2.497, 2.378, 23.463], [3.785, 7.626, 23.093], [4.937, 2.374, 23.52], [2.368, 7.592, 19.412], [9.608, 7.575, 13.419], [7.747, 9.374, 23.471], [5.355, 6.264, 17.789], [2.428, 2.918, 13.119], [10.217, 5.627, 14.04], [8.894, 4.286, 17.634], [5.345, 8.163, 17.073], [3.843, 2.081, 14.614], [0.784, 4.612, 12.345], [3.752, 3.66, 19.256], [7.053, 9.525, 16.832], [10.04, 2.201, 16.562], [3.525, 7.184, 13.197], [8.234, 4.909, 15.329], [8.599, 8.801, 11.578], [1.594, 4.235, 14.993], [5.515, 4.671, 14.641], [3.451, 9.543, 16.728], [1.331, 9.566, 15.901]]}, "run_times": ["melt and quench of 2 cells with the learned potential PET-MAD, 64 runs (160 atoms): 2,143 to 5,660 s each on 4 vCPUs (AMD EPYC, Intel Xeon).", "r²SCAN relaxation, 124 runs (160 atoms): 97 to 1,588 s each on 16 vCPUs (AMD EPYC, Intel Xeon).", "HSE06 single point, 4 runs (160 atoms): 531 to 1,010 s each on 16 vCPUs (AMD EPYC, Intel Xeon)."]}